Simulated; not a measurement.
{"formula": "Y5Rh2Zn", "space_group": "I4/mcm", "property": "magnetic ground state among collinear orders", "method": {"name": "r²SCAN", "program": "dft", "known_error": "On metals with no moment on V to Ni or in an f shell in our tests, it told rightly whether a magnet has a net moment or is an antiferromagnet in 4 of 7, gave moments to 7 of 18 that have no magnetic order, and made weak magnets' moments several times too large. Its competing phases and elements may have used any of our builds. Put on one zero, their energies agreed within 0.13 meV per atom in nine of ten, but about one magnetic run in fifty ended in another state."}, "notes": ["The polarisation is averaged over about 0.1 eV."], "caution": "Some of these results are doubtful; see the notes after them.", "structure": {"cell": {"a": 7.669, "c": 13.351}, "sites": [["Y", "4c", 0, 0, 0], ["Y", "16l", 0.1615, 0.6615, 0.139], ["Rh", "8h", 0.3614, 0.8614, 0], ["Zn", "4a", 0, 0, 0.25]], "relaxed_in": "r²SCAN", "starting_structure": "a calculated one from the Alexandria database"}, "values": {"magnetic_order": "ferromagnetic", "kind_of_order_is_decided_in_this_method": false, "net_moment_μB_per_formula_unit": 0.34, "magnetisation_T": 0.02, "spin_polarisation_at_fermi_level_percent": 8}, "ground_state": {"method": "r²SCAN", "program": "dft", "energy_above_hull_meV_per_atom": 24}, "notes_on_the_results": {"notes": ["The magnetic order is undecided, since a rougher run with opposed spins, which are slight within the atomic spheres, ended near or below parallel spins and wasn't followed up. The values are for the lowest of the other states. The moment lies between the atoms. DFT often gives a metal weak moments that the real one lacks, so this one's may not be real.", "No state is clearly lower than this one, of those found from seven collinear starts. One rougher run, whose opposed spins are slight within the atomic spheres, ended 0.2 meV per Y or Rh atom below parallel spins, and isn't counted among the other states."]}}